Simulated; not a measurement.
{"formula": "AmI2", "space_group": "P2_1/c", "property": "relaxed structure and formation energy", "method": {"name": "r²SCAN+rVV10", "program": "dft", "known_error": "On compounds of Pa to Cm in our tests, with or without rVV10, it missed over 50 measured formation enthalpies by 0.07 to 0.08 eV per atom and 147 volumes by 2.2% on average."}, "notes": ["DFT took every step of the relaxation. No distortion of lower symmetry was looked for, except any that an order of spins or orbitals brings, so the crystal may be unstable against one.", "The values with spin–orbit coupling rest on a further run, with no atom moved and the spins started along c. All the others leave it out. With Pa to Cm we haven't tested the coupling's effect on the formation energy against measurement, and it can differ much between functionals and between programs.", "The hull is built from a list of measured and predicted phases of these elements, in the same method. Most of those were relaxed by a learned potential and then loosely by DFT, which in a few left the potential's cell as it was.", "In our tests the cohesive energies of Th to Cm missed by up to 1 eV per atom.", "The density takes Am's mass number as 243.", "A label such as I1 counts that element's sites, in the structure's order.", "Nearly all the compounds of Am from which the hull is built are copies of like elements' compounds, so a missing competing phase is likelier than usual.", "In our tests against measurement, r²SCAN bound trivalent americium too weakly, by about 0.8 eV for each Am atom, and tetravalent by 0.4. So it can make americium divalent where it really isn't.", "Americium has no stable isotope, so this crystal is radioactive.", "Its two gaps alone don't show whether spin–orbit coupling has inverted the bands.", "With spin–orbit coupling a gap in r²SCAN+rVV10 is usually too narrow, unless the bands are inverted, so it needn't be nearer the real one than the gap without.", "r²SCAN+rVV10 can choose the wrong magnetic order, or give one to a crystal that really has none."], "caution": "Some of these results are doubtful; see the notes after them.", "values": {"formation_energy_eV_per_atom": -1.621, "energy_above_hull_meV_per_atom": 0, "cohesive_energy_eV_per_atom": 3.46, "band_gap_eV": 1.16, "gap_is_direct": false, "least_direct_gap_eV": 1.21, "density_g_per_cm3": 7.06, "volume_Å3_per_atom": 38.97, "magnetic_order": "ferromagnetic", "kind_of_order_is_decided_in_this_method": true, "net_moment_μB_per_formula_unit": 7.0, "formation_energy_with_spin_orbit_eV_per_atom": -1.527, "band_gap_with_spin_orbit_eV": 0.54, "dimensions_of_bonding": 3, "is_polar": false, "nearest_neighbours_Å": {"Am–I": 3.23}, "neighbours": {"Am": "7 I at 3.23 to 3.34 Å", "I1": "4 Am at 3.29 to 3.34 Å", "I2": "3 Am (2 at 3.23 and 1 at 3.34 Å)"}, "lowest_mixture_of_other_formulas": [{"formula": "Am2I5", "space_group": "P2_1/m", "share_of_atoms": 0.778, "formation_energy_eV_per_atom": -1.519, "structure_is_by_analogy": true}, {"formula": "AmI", "space_group": "P-6m2", "share_of_atoms": 0.222, "formation_energy_eV_per_atom": -1.208, "structure_is_by_analogy": true}], "energy_above_that_mixture_meV_per_atom": -171}, "measured": ["Measured at an unlisted temperature: a = 7.677 Å, b = 8.311 Å, c = 7.925 Å and β = 98.46° (Baybarz et al., Journal of Inorganic and Nuclear Chemistry 34, 3427, 1972; COD 4031505). The relaxed volume is 6.5% smaller. In the measured cell, the relaxed fractional coordinates put every atom within 0.10 Å of its measured place.", "Measured: density 6.6 g/cm³ (EuI2 type).", "Measured: volume 41.68 Å³/atom (diffraction)."], "structure": {"cell": {"a": 7.389, "b": 8.207, "c": 7.779, "beta": 97.52}, "sites": [["Am", "4e", 0.2069, 0.0558, 0.3082], ["I", "4e", 0.0865, 0.7241, 0.5025], ["I", "4e", 0.3993, 0.1068, 0.717]], "relaxed_in": "r²SCAN+rVV10", "before_relaxation": {"source": "a measured one from the Crystallography Open Database", "space_group": "P2_1/c", "cell": {"a": 7.677, "b": 8.311, "c": 7.925, "beta": 98.46}, "sites": [["Am", "4e", 0.214, 0.053, 0.305], ["I", "4e", 0.077, 0.73, 0.495], ["I", "4e", 0.401, 0.109, 0.716]]}}, "notes_on_the_results": {"notes": ["Its volume ends 6% smaller than in the measured structure from which it began, which is beyond the usual error.", "Through its 7 I, Am shares edges with 7 Am, and corners with 4 Am.", "The formation energy is relative to double hcp Am (antiferromagnetic in r²SCAN+rVV10, unlike the real metal) and solid I₂.", "Another structure of this formula, one built by analogy with a form of EuI₂, in space group Pnma, lies 5 meV per atom below the crystal, which counts as a tie, and its volume is about 2% larger.", "The relaxed crystal is itself among the listed phases, and the Materials Project or the COD lists a sample in its space group.", "The gap depends on the magnetic order: on the k-points of the final runs in r²SCAN+rVV10, an order with opposed spins at +4.2 meV per Am has a gap about 0.3 eV wider than the given order's.", "The band gap is indirect, from Γ to the zone-boundary point k = (0.5, 0, 0). Both edges of the gap belong to the majority spin. The least direct gap within one spin lies at the zone-boundary point k = (0.5, 0, 0). r²SCAN puts the filled 5f levels of americium too high and the empty ones too low, so the real gap may be much wider than r²SCAN's, as it was by 1.5 to 2 eV in our tests of three dioxides. Here k is in the reciprocal axes of the conventional cell."]}, "run_times": {"relaxation_and_ground_state": ["r²SCAN+rVV10 single point, 8 runs (12 atoms, spin-polarised): from 58 s (16 k-points, light settings) to 2.5 min (3×3×3 k-mesh) on 4 vCPUs (AMD EPYC), summing to 11 min.", "r²SCAN+rVV10 single point, 10 runs (spin-polarised, light settings): from 31 s (24 atoms, 8 k-points) to 2.0 min (48 atoms, 4 k-points) on 16 vCPUs (AMD EPYC), summing to 7.7 min.", "r²SCAN+rVV10 relaxation, 4 runs (spin-polarised): from 1.7 min (12 atoms, 90 k-points, 2 steps) to 5.8 min (24 atoms, 64 k-points, 2 steps) on 16 vCPUs (AMD EPYC), summing to 14 min.", "r²SCAN+rVV10 relaxation (48 atoms, 32 k-points, spin-polarised, 2 steps): 18 min on 32 vCPUs (AMD EPYC).", "r²SCAN+rVV10 single point with band energies, 4 runs (12 atoms, spin-polarised): from 39 s (16 k-points, bands at 17 k-points) to 2.1 min (128 k-points, bands at 45 k-points) on 16 vCPUs (AMD EPYC), summing to 6.1 min.", "r²SCAN+rVV10+SOC single point with band energies, 2 runs (12 atoms, 16 k-points): 5.2 min (bands at 17 k-points) and 23 min (with a search for the band edges over many further k-points) on 16 vCPUs (AMD EPYC).", "Together these used 25 vCPU-hours."]}}